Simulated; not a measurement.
{"formula": "La2Pd5Zn3", "space_group": "Ibam", "property": "plasma frequency and Fermi velocity", "method": {"name": "r²SCAN", "program": "The DFT code and BoltzTraP2 26.3.1", "known_error": "In our tests on 28 metals, its plasma frequencies missed the measured ones by 13% in the median and were mostly too high, most of all in the magnets Fe and FeSn, at 1.7 and 2.6 times the measured."}, "notes": ["BoltzTraP2 interpolated the bands from 1976 irreducible k-points. The sums over the Fermi surface are at 300 K, without spin–orbit coupling. The plasma frequency is Drude's, unscreened. All electrons are taken to have one mean free path λ, which isn't calculated. Correlations that make electrons heavier are left out."], "values": {"plasma_frequency_eV": 3.04, "rms_fermi_velocity_1e5_m_per_s": 3.79, "resistivity_times_mean_free_path_1e-16_ohm_m2": 21.9, "lowest_plasma_frequency_eV": 2.5, "highest_plasma_frequency_eV": 3.49, "resistivity_times_mean_free_path_along_best_axis_1e-16_ohm_m2": 18.3, "resistivity_times_mean_free_path_along_worst_axis_1e-16_ohm_m2": 28.9}, "structure": {"cell": {"a": 10.111, "b": 13.103, "c": 5.723}, "sites": [["La", "8j", 0.238, 0.1351, 0], ["Pd", "4a", 0, 0, 0.25], ["Pd", "8g", 0, 0.2992, 0.25], ["Pd", "8j", 0.1872, 0.4096, 0], ["Zn", "4b", 0.5, 0, 0.25], ["Zn", "8j", 0.0768, 0.85, 0]], "relaxed_in": "r²SCAN", "starting_structure": "a calculated one from the Alexandria database"}, "ground_state": {"method": "r²SCAN", "program": "dft", "energy_above_hull_meV_per_atom": 54, "magnetic_order": "none"}, "notes_on_the_results": {"notes": ["The plasma frequency is 3.49 eV along b, 3.05 along a and 2.50 along c, with a root mean square of 3.04. On their own k-mesh, these sums have 0.47 states per eV and atom at the Fermi level.", "The resistivity times λ is 18.3 × 10⁻¹⁶ Ω m² along b, 21.1 along a and 28.9 along c, with a harmonic mean of 21.9."]}, "run_times": {"this_property": ["r²SCAN single point with band energies, 11 runs (20 atoms, 135 k-points): from 15 s (bands at 38 k-points) to 4.0 min (bands at 658 k-points) on 16 vCPUs (Intel Xeon), summing to 21 min.", "BoltzTraP2, band interpolation and Boltzmann transport, 5 runs (20 atoms, 8 bands): from 2 s (38 irreducible k-points) to 19 s (1,976 irreducible k-points) on 4 vCPUs (Intel Xeon), summing to 31 s.", "Together these used 5.6 vCPU-hours."]}}